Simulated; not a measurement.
{"formula": "C18H26N2O20Yb2", "space_group": "P-1", "property": "electric field gradients and quadrupole couplings", "method": {"name": "r²SCAN+rVV10", "program": "dft", "known_error": "In our tests on 74 crystals, none a known magnet or with a U, 83 quadrupole couplings lay typically 10% from the measured ones, but small ones can be far off, and in four salts with nearly degenerate d orbitals Fe's Mössbauer splittings were mostly 1.6 to 3 times too large."}, "notes": ["The gradients are for atoms at rest. Vzz is the tensor's principal value of largest size. A coupling is the size of eQVzz/h, for the isotope's tabulated quadrupole moment Q (Stone, IAEA, INDC(NDS)-0833, 2021). A site's number counts its element's sites in the structure's order.", "Spin–orbit coupling is left out, which can move the gradients at and beside Yb. In our tests it moved some heavy elements' by next to nothing, and Bi's in Bi₂Se₃ by over half.", "The gradients are those of the magnetic state, whose order, uneven filling of the orbitals or slight distortion can give a site a gradient or an asymmetry that the structure's symmetry forbids. Where it makes a site's atoms differ, the largest is given. An NQR line leaves out the hyperfine field of that order, which would split it.", "Our tests had no ²H, and no ¹⁴N in a molecule. Where water or a CH₃, NH₃ or NH₄ group turns, a measured coupling is an average, and can be far smaller.", "The remaining notes are on the crystal's structure and ground state.", "r²SCAN binds trivalent Yb too weakly, by about 0.6 eV for each Yb atom beyond its usual error, and divalent YbCl₂ by 0.4, in our tests against measurement. It also puts Yb's filled 4f levels too high, which narrows the gap of a compound of divalent Yb or closes it.", "Beside the open 4f shell of trivalent Ce, Eu or Yb, the gap in r²SCAN+rVV10 usually opens at the 4f levels, and was 4 to 8 times too narrow in our tests on five oxides.", "With spin–orbit coupling a gap in r²SCAN+rVV10 is usually too narrow, so it needn't be nearer the real one than the gap without.", "r²SCAN+rVV10 can choose the wrong magnetic order, or give one to a crystal that really has none."], "caution": "Some of these results are doubtful; see the notes after them.", "structure": {"cell": {"a": 5.27, "b": 8.625, "c": 15.114, "alpha": 107.82, "beta": 90.74, "gamma": 95.22}, "sites": [["N", "2i", 0.1494, 0.1455, 0.3879], ["H", "2i", 0.0855, 0.2256, 0.2747], ["H", "2i", 0.0576, 0.0163, 0.6447], ["H", "2i", 0.0368, 0.9017, 0.8972], ["H", "2i", 0.2911, 0.8781, 0.1567], ["H", "2i", 0.2598, 0.9548, 0.0279], ["H", "2i", 0.2102, 0.5809, 0.568], ["H", "2i", 0.2385, 0.0863, 0.5057], ["H", "2i", 0.1365, 0.742, 0.9033], ["H", "2i", 0.3221, 0.1394, 0.6508], ["H", "2i", 0.4959, 0.7664, 0.1745], ["H", "2i", 0.3438, 0.6479, 0.0322], ["H", "2i", 0.4567, 0.0708, 0.103], ["H", "2i", 0.4356, 0.3833, 0.0569], ["Yb", "2i", 0.0615, 0.6507, 0.2584], ["C", "2i", 0.218, 0.2333, 0.3318], ["C", "2i", 0.2237, 0.4645, 0.9074], ["C", "2i", 0.3095, 0.7253, 0.4332], ["C", "2i", 0.3036, 0.1571, 0.4608], ["C", "2i", 0.3891, 0.6588, 0.5804], ["C", "2i", 0.4486, 0.3313, 0.3444], ["C", "2i", 0.4299, 0.5542, 0.9789], ["C", "2i", 0.4652, 0.7451, 0.5195], ["C", "2i", 0.5142, 0.4323, 0.282], ["O", "2i", 0.0426, 0.5418, 0.892], ["O", "2i", 0.1088, 0.6296, 0.4148], ["O", "2i", 0.1435, 0.1317, 0.6686], ["O", "2i", 0.1924, 0.8579, 0.9104], ["O", "2i", 0.2853, 1.0137, 0.0952], ["O", "2i", 0.231, 0.317, 0.8579], ["O", "2i", 0.3245, 0.8012, 0.1913], ["O", "2i", 0.2563, 0.5166, 0.7185], ["O", "2i", 0.3367, 0.4629, 0.235], ["O", "2i", 0.3848, 0.8007, 0.3761]], "relaxed_in": "r²SCAN+rVV10", "starting_structure": "a measured one from the Crystallography Open Database"}, "values": {"sites": {"N": {"Vzz_1e21_V_per_m2": -8.39, "asymmetry": 0.2, "Vzz_axis": "at 59° to its shortest bond (to C)", "isotope": "14N", "quadrupole_coupling_size_MHz": 4.15, "highest_NQR_line_MHz": 3.32}, "H1": {"Vzz_1e21_V_per_m2": 2.77, "asymmetry": 0.06, "isotope": "2H", "quadrupole_coupling_size_MHz": 0.192, "highest_NQR_line_MHz": 0.147}, "H2": {"Vzz_1e21_V_per_m2": 2.36, "asymmetry": 0.15, "isotope": "2H", "quadrupole_coupling_size_MHz": 0.163, "highest_NQR_line_MHz": 0.128}, "H3": {"Vzz_1e21_V_per_m2": 3.66, "asymmetry": 0.1, "isotope": "2H", "quadrupole_coupling_size_MHz": 0.253, "highest_NQR_line_MHz": 0.196}, "H4": {"Vzz_1e21_V_per_m2": 3.1, "asymmetry": 0.13, "isotope": "2H", "quadrupole_coupling_size_MHz": 0.215, "highest_NQR_line_MHz": 0.168}, "H5": {"Vzz_1e21_V_per_m2": 3.06, "asymmetry": 0.13, "isotope": "2H", "quadrupole_coupling_size_MHz": 0.211, "highest_NQR_line_MHz": 0.165}, "H6": {"Vzz_1e21_V_per_m2": 2.69, "asymmetry": 0.01, "isotope": "2H", "quadrupole_coupling_size_MHz": 0.186, "highest_NQR_line_MHz": 0.14}, "H7": {"Vzz_1e21_V_per_m2": 2.83, "asymmetry": 0.07, "isotope": "2H", "quadrupole_coupling_size_MHz": 0.196, "highest_NQR_line_MHz": 0.151}, "H8": {"Vzz_1e21_V_per_m2": 3.1, "asymmetry": 0.15, "isotope": "2H", "quadrupole_coupling_size_MHz": 0.214, "highest_NQR_line_MHz": 0.168}, "H9": {"Vzz_1e21_V_per_m2": 3.22, "asymmetry": 0.12, "isotope": "2H", "quadrupole_coupling_size_MHz": 0.222, "highest_NQR_line_MHz": 0.174}, "H10": {"Vzz_1e21_V_per_m2": 3.05, "asymmetry": 0.15, "isotope": "2H", "quadrupole_coupling_size_MHz": 0.211, "highest_NQR_line_MHz": 0.166}, "H11": {"Vzz_1e21_V_per_m2": 2.76, "asymmetry": 0.05, "isotope": "2H", "quadrupole_coupling_size_MHz": 0.191, "highest_NQR_line_MHz": 0.146}, "H12": {"Vzz_1e21_V_per_m2": 3.65, "asymmetry": 0.11, "isotope": "2H", "quadrupole_coupling_size_MHz": 0.253, "highest_NQR_line_MHz": 0.196}, "H13": {"Vzz_1e21_V_per_m2": 2.65, "asymmetry": 0.04, "isotope": "2H", "quadrupole_coupling_size_MHz": 0.183, "highest_NQR_line_MHz": 0.139}, "Yb": {"Vzz_1e21_V_per_m2": null}, "C1": {"Vzz_1e21_V_per_m2": 3.68, "asymmetry": 0.55}, "C2": {"Vzz_1e21_V_per_m2": 4.35, "asymmetry": 0.43}, "C3": {"Vzz_1e21_V_per_m2": 3.65, "asymmetry": 0.31}, "C4": {"Vzz_1e21_V_per_m2": 3.69, "asymmetry": 0.56}, "C5": {"Vzz_1e21_V_per_m2": 4.6, "asymmetry": 0.13}, "C6": {"Vzz_1e21_V_per_m2": 2.35, "asymmetry": 0.4}, "C7": {"Vzz_1e21_V_per_m2": -0.88, "asymmetry": 0.97}, "C8": {"Vzz_1e21_V_per_m2": 2.26, "asymmetry": 0.44}, "C9": {"Vzz_1e21_V_per_m2": 3.8, "asymmetry": 0.36}, "O1": {"Vzz_1e21_V_per_m2": -10.5, "asymmetry": 0.75, "isotope": "17O", "quadrupole_coupling_size_MHz": 6.49, "highest_NQR_line_MHz": 1.79}, "O2": {"Vzz_1e21_V_per_m2": -11.6, "asymmetry": 0.46, "isotope": "17O", "quadrupole_coupling_size_MHz": 7.18, "highest_NQR_line_MHz": 2.07}, "O3": {"Vzz_1e21_V_per_m2": -12.6, "asymmetry": 0.75, "isotope": "17O", "quadrupole_coupling_size_MHz": 7.82, "highest_NQR_line_MHz": 2.16}, "O4": {"Vzz_1e21_V_per_m2": -12.7, "asymmetry": 0.8, "isotope": "17O", "quadrupole_coupling_size_MHz": 7.86, "highest_NQR_line_MHz": 2.15}, "O5": {"Vzz_1e21_V_per_m2": -12.6, "asymmetry": 0.87, "isotope": "17O", "quadrupole_coupling_size_MHz": 7.8, "highest_NQR_line_MHz": 2.11}, "O6": {"Vzz_1e21_V_per_m2": -10.8, "asymmetry": 0.7, "isotope": "17O", "quadrupole_coupling_size_MHz": 6.67, "highest_NQR_line_MHz": 1.85}, "O7": {"Vzz_1e21_V_per_m2": -13.2, "asymmetry": 0.7, "isotope": "17O", "quadrupole_coupling_size_MHz": 8.16, "highest_NQR_line_MHz": 2.27}, "O8": {"Vzz_1e21_V_per_m2": -13.5, "asymmetry": 0.54, "isotope": "17O", "quadrupole_coupling_size_MHz": 8.36, "highest_NQR_line_MHz": 2.39}, "O9": {"Vzz_1e21_V_per_m2": -13.0, "asymmetry": 0.62, "isotope": "17O", "quadrupole_coupling_size_MHz": 8.07, "highest_NQR_line_MHz": 2.27}, "O10": {"Vzz_1e21_V_per_m2": -10.3, "asymmetry": 0.92, "isotope": "17O", "quadrupole_coupling_size_MHz": 6.37, "highest_NQR_line_MHz": 1.71}}}, "ground_state": {"method": "r²SCAN+rVV10", "program": "dft", "energy_above_hull_meV_per_atom": 115, "magnetic_order": "ferromagnetic", "kind_of_order_is_decided_in_this_method": false}, "notes_on_the_results": {"notes": ["In 10²¹ V/m², Vzz comes out as +8.83 (asymmetry 0.18) at Yb. That isn't given as a value, since the f shell may be partly filled, and this calculation can't be relied on for which of its orbitals are filled.", "By Löwdin's projections, N's p orbital along the axis of Vzz holds 1.55 electrons, and the two across it 1.17 each on average. These counts move charge from anions to cations, so they compare only between sites with like neighbours, and to about 0.03 electron. In our tests such counts followed large changes of a gradient, but not always those of about 10%.", "Where the asymmetry is near 1, Vzz's sign and axis say little.", "The remaining notes are on the crystal's structure and ground state.", "Its volume ends 9% smaller than in the measured structure from which it began. The calculation leaves out thermal and zero-point expansion.", "The magnetic order is undecided, since the lowest states are too close to rank with confidence.", "The ground state's band edges weren't searched for again with spin–orbit coupling, so its gap with that may be too wide."]}, "run_times": {"this_property": ["r²SCAN+rVV10 single point with electric field gradients (68 atoms, 64 k-points, spin-polarised): 7.0 min on 16 vCPUs (AMD EPYC).", "r²SCAN+rVV10 single point (68 atoms, 64 k-points, spin-polarised): 8.0 min on 16 vCPUs (AMD EPYC).", "Together these used 4.0 vCPU-hours."]}}